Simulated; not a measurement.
{"property": "XPS core-level shifts at a defect", "host": "rutile SnO₂", "formula": "SnO2", "space_group": "P4_2/mnm", "defect": "Mg on a site of Sn", "symbol": "Mg_Sn(-2)", "charge": -2, "series": ["Core-level shifts of the host's atoms around a guest on a site of Sn in rutile SnO₂"], "method": "Every value is calculated by DFT, and not measured, in the plane-wave PAW program VASP 6.6.1. The cell has 120 sites, on a lattice from r²SCAN in our DFT code, with one mean-value k-point, a cutoff of 410 eV and the PAW files Mg_GW, O and Sn_d. The start is the lowest state of this charge in an earlier search of many sites, shapes and spins, in r²SCAN and HSE06. Its relaxation is in the meta-GGA r²SCAN, as a closed shell. That state's bonds, charges and core levels are used to choose at most three atoms, within 5.5 Å of the defect. On that structure, r²SCAN, the screened hybrid HSE06 and the GGA PBEsol give each one's binding energy as the difference of two total energies (ΔSCF), without and with a whole core hole. Its electron leaves the cell, the valence electrons relax, and the atoms and the other core electrons are held. The hole has no spin, and there is no spin–orbit coupling. Such an energy holds a constant of the PAW file, so only its shift is given, from a reference in the same supercell. Our own code aligns each cell with the perfect one by its far atoms' core levels, and takes out the potential of a charged defect's images, as Kumagai and Oba's point charges (Phys. Rev. B 89, 195205) in the crystal's calculated static permittivity. Bader charges are from critic2, with the smooth valence density summed in the whole density's basins, so they can differ from all-electron ones. The warm-ups start from neutral atoms' density, which in a charged cell draws a harmless warning from VASP's mixer (BRMIX).", "definitions": "A positive shift is to a higher binding energy. It's that between two peaks of one sample, with one Fermi level, in the limit of few defects. A defect that moves the Fermi level also moves all the peaks together, which isn't counted. A charged defect's own potential is counted, with no screening by free carriers or by a nearby defect of the other sign. The initial-state part is from the Kohn–Sham core level in the ground state, and the screening part is the rest, which is negative where the electrons screen the hole better than at the reference. The final state is the one that an SCF with a closed shell reached, and there are no satellites, widths or intensities. Few atoms lie beside a dilute defect, so a shift doesn't show that its peak could be seen. A small v is a vacancy.", "lab_check": "This method missed its lab check, whose mark was a mean miss of 25%. On 36 shifts of a host's atom with one or two known bonds changed, r²SCAN's mean miss was 0.63 eV, or 56% of the measured shifts' mean size (59% in HSE06 and 52% in PBEsol). Of the 34 that were measured at 0.3 eV or more, it gave 33 the right sign and 1 almost no shift, but it gave the smaller shift of Si–H in silicon the wrong sign. All are lines of O, C, Si, Ge or As, so no metal's line was checked, and none was measured at a lone defect in a bulk crystal. They are of the same bond at a surface, at an interface or in a film, where its strain, screening and charge differ. Our shift was too large in 13 of the 14 where our defect was charged (mostly O–H), and too small in 15 of the 22 where it was neutral. On 6 shifts between two forms of a guest, mostly in heavily doped or implanted samples, r²SCAN's mean miss was 2.55 eV (89%), with every sign right. Most of that miss is from two shifts in SiO₂ between forms of opposite charge, which it made about 2.5 times too large.", "known_error": "In our tests in r²SCAN, a cell about twice as large moved 35 shifts at 16 charged defects by a mean 0.02 eV (1.5% of their mean size) and at most 0.08, and 12 shifts at 6 neutral ones by a mean 0.04 eV (6%) and at most 0.15, at a deep defect in silicon. A cutoff of 600 eV with harder PAW files for the light elements moved 20 shifts by a mean 0.01 eV (0.7%). Like atoms' core levels in the perfect cells differ by up to 0.04 eV, and mostly by under 0.01, so a shift of under 0.1 eV means little. Searching 61 defects again, with three times the random moves, found a lower state at 7 of their 183 stable charges (4%).", "notes": ["Mg's own line isn't given, as this defect is the reference for Mg's other forms in this crystal."], "lines": [{"line": "O 1s", "atom": "O6", "which": "the O whose bonds the defect changes most, or one of several such, which is on or near a site of its own, 2.1 Å from the nearest part of the defect", "neighbours_in_r²SCAN": "2 Sn at 1.99 to 2.01 Å and 1 Mg at 2.09 Å", "Bader_charge_in_r²SCAN_e": -1.33, "against": "the line of O in the perfect crystal", "shift_eV": {"r²SCAN": -1.51, "HSE06": -1.54, "PBEsol": -1.43}, "agreement_between_methods": "The three methods agree on the sign. They span 0.11 eV, or 7% of their mean size.", "parts_in_r²SCAN_eV": {"initial_state": -1.65, "screening": 0.14}, "alignment_and_images_included_in_r²SCAN_eV": -0.75, "reference_sites_in_r²SCAN": [{"neighbours": "3 Sn at 2.06 to 2.07 Å", "Bader_charge_e": -1.29}]}, {"line": "Sn 3d", "atom": "Sn8", "which": "of the Sn at and around the defect, the one with the largest initial-state shift, which is on or near a site of its own, 3.1 Å from the nearest part of the defect", "neighbours_in_r²SCAN": "6 O at 2.01 to 2.11 Å", "Bader_charge_in_r²SCAN_e": 2.56, "against": "the line of Sn in the perfect crystal", "shift_eV": {"r²SCAN": -0.96, "HSE06": -0.96, "PBEsol": -0.91}, "agreement_between_methods": "The three methods agree on the sign. They span 0.05 eV, or 5% of their mean size.", "parts_in_r²SCAN_eV": {"initial_state": -0.96, "screening": 0.0}, "alignment_and_images_included_in_r²SCAN_eV": -0.73, "reference_sites_in_r²SCAN": [{"neighbours": "6 O at 2.06 to 2.07 Å", "Bader_charge_e": 2.58}]}], "structure_in_r²SCAN": {"shape": "One Mg lies on a 6-fold site of Sn, with 6 O at 2.07 to 2.09 Å.", "largest_force_eV_per_Å": 0.03, "triplet_above_the_closed_shell_at_this_structure_and_k_point_eV": 2.51, "nearest_and_most_shifted_atoms": {"columns": "atom, x, y and z (Å from the defect's middle), Bader charge (e), and initial-state shift (eV; O 1s and Sn 3d) from its own site in the perfect crystal, or for one of the defect's own atoms from its reference", "rows": ["Mg1 0.000 0.000 0.000 +1.70 –", "O2 -1.469 -1.460 0.000 -1.30 -1.51", "O3 1.470 1.461 0.000 -1.30 -1.51", "O4 0.928 -0.934 -1.617 -1.33 -1.64", "O5 -0.928 0.934 1.618 -1.33 -1.64", "O6 -0.929 0.934 -1.618 -1.33 -1.65", "O7 0.929 -0.934 1.618 -1.33 -1.64", "Sn8 0.000 0.000 -3.140 +2.56 -0.96", "Sn9 0.000 0.001 3.140 +2.56 -0.96", "O10 1.469 -3.333 0.000 -1.29 -0.67", "O11 -1.468 3.333 0.000 -1.29 -0.67", "O12 -3.329 1.479 0.000 -1.29 -0.68", "O13 3.330 -1.478 0.000 -1.29 -0.68", "Sn14 2.335 -2.340 -1.601 +2.56 -0.74", "Sn15 -2.335 2.341 -1.601 +2.56 -0.74", "Sn16 -2.335 2.341 1.602 +2.56 -0.74"]}, "primitive_cell_Å": ["0.0000 0.0000 3.2007", "4.7596 0.0000 0.0000", "0.0000 4.7596 0.0000"], "supercell_matrix": [[-2, 2, -1], [2, -1, -2], [-2, -2, 1]], "nearest_image_Å": 12.4}, "run_times": ["r²SCAN relaxation in VASP, with core levels and a triplet's single point (120 atoms): 821 s on 16 vCPUs (AMD EPYC).", "r²SCAN relaxation of the perfect cell in VASP, with core levels (120 atoms): 275 s on 16 vCPUs (AMD EPYC).", "r²SCAN single point in VASP, and its Bader charges in critic2, 2 runs (120 atoms): 169 to 273 s each on 16 vCPUs (AMD EPYC).", "r²SCAN single points without a core hole and with each, in VASP, from a semilocal warm-up, 3 runs (120 atoms): 376 to 523 s each on 16 vCPUs (AMD EPYC).", "HSE06 single point without a core hole, in VASP, from a semilocal warm-up, 2 runs (120 atoms): 693 to 733 s each on 16 vCPUs (AMD EPYC).", "HSE06 single point with a core hole, in VASP, from a semilocal warm-up, 4 runs (120 atoms): 589 to 1,626 s each on 16 vCPUs (AMD EPYC).", "PBEsol single points without a core hole and with each, in VASP, from a semilocal warm-up, 3 runs (120 atoms): 220 to 354 s each on 16 vCPUs (AMD EPYC).", "PBEsol single point without a core hole, in VASP, from a semilocal warm-up (120 atoms): 95 s on 16 vCPUs (Intel Xeon)."]}